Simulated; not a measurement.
{"formula": "ZnAl2O4", "space_group": "Fd-3m", "property": "point defect", "of": {"defect": "Er on Zn's site"}, "method": {"name": "r²SCAN supercell at one k-point, searched from several starting structures in PBEsol, corrected for its size, and set against HSE06's band edges, with the energies of the states that are stable or nearly so from a larger supercell of 182 atoms, with the 4f electrons of Er held in the core, as many as Er³⁺ has", "program": "VASP 6.6.1, with our DFT code for the band edges and the permittivity, and pydefect 0.10.1 for the correction", "known_error": "This sort of defect wasn't checked systematically, but donors' levels deeper than 0.1 eV were 0.4 eV from measured ones on average, and anion vacancies' 0.6 eV; any level at which the 4f shell of Er gains or loses an electron is missing, and so is any charge that needs one; formation energies were 0.5 eV off for Schottky and Frenkel pairs, nearly all in halides, and a like calculation of neutral oxygen vacancies was 0.8 eV off; those tests had no larger supercell."}, "notes": ["Charges from +1 to −1 were calculated, in a supercell of 84 atoms whose images lie 9.9 Å apart. There, at one mean-value k-point, away from Γ, VASP relaxed ten defect structures with PBEsol, and then, with r²SCAN, the best at each charge that the defect held. A relaxation stops, often at its first step in the second functional, once it is predicted to gain under 4 meV more in the first or 8 meV in the second, and that gain is counted. One that runs out of steps may have up to 50 meV left. The size correction (after Kumagai and Oba) uses a static permittivity of 8.6.", "The remaining notes are on the crystal's structure and ground state.", "The gap in r²SCAN is typically 20 to 30% too narrow, by our tests."], "caution": "Some of these results are doubtful; see the notes after them.", "structure": {"origin_choice": 2, "cell": {"a": 8.079}, "sites": [["Zn", "8a", 0.125, 0.125, 0.125], ["Al", "16d", 0.5, 0.5, 0.5], ["O", "32e", 0.2641, 0.2641, 0.2641]], "relaxed_in": "r²SCAN", "starting_structure": "a measured one from the Crystallography Open Database"}, "values": {"host_band_gap_eV": 5.99, "stable_charges": [1, 0], "transition_levels": [{"charges": "+1/0", "above_valence_band_eV": 5.92, "below_conduction_band_eV": 0.07, "kind": "shallow donor"}], "formation_energy_with_fermi_level_at_valence_band_top_eV": {"+1": -1.98, "0": 3.94}, "formation_energy_with_fermi_level_in_mid_gap_eV": 1.02, "growth_for_these_energies": {"favours_the_defect": "most", "chemical_potentials_from_elements_at_0_K_eV": {"Er": -4.72, "Zn": 0.0}, "in_equilibrium_with": ["elemental Zn", "solid Al₂O₃ from the Materials Project", "solid Er₃Al₅O₁₂ from the Materials Project"]}}, "ground_state": {"method": "r²SCAN", "program": "our DFT code", "energy_above_hull_meV_per_atom": 0, "magnetic_order": "none"}, "notes_on_the_results": {"notes": ["Aligned by the mean electrostatic potential, HSE06's valence-band top lies 0.95 eV below r²SCAN's, and its conduction-band bottom 0.25 eV above r²SCAN's, whose gap is 4.79 eV with the supercell's settings. Unless it is said below, a deep level stays put while those edges move, so its depth changes by that edge's shift.", "With r²SCAN, VASP also relaxed the states that are stable or nearly so in a larger supercell, of 182 atoms whose images lie 12.8 Å apart, and corrected them likewise. That changed their energies by +0.01 eV at +1. The results include those changes, while the structures and any other state's energy are the first cell's. Counting from the valence-band top, the first cell alone gave (+1/0) shallow, about 0.069 eV from the conduction-band bottom by a hydrogen-like model.", "The level (+1/0) is shallow: no deeper state of its electron was found by a search that began in PBEsol, and a hydrogen-like model with a calculated band mass of 0.37 free-electron masses binds it by roughly 0.069 eV.", "At a charge of +1, it has 4 O at 2.05 Å, where Zn had 4 O at 1.95 Å.", "The 4f electrons of Er are held in the core, so any band edge, level or trapping that they would bring is left out. At a charge of −1 the extra electrons spread widely from each of the search's usual starting structures that settled in PBEsol, whose conduction band lies too low. So four distorted starting structures were relaxed again at a k-point where that band lies 0.92 eV higher. None gave a settled structure with those electrons localised in the gap. A DX centre isn't ruled out.", "O₂ is taken as no richer than at 1000 K and 1 bar, and all else is at 0 K. With the Fermi level less than 1.98 eV above the valence-band top its energy is below zero, so it would form until it had pushed the Fermi level back.", "Only the nearest neighbours are listed, so longer bonds may be left out. HSE06 often makes so wide a gap too narrow, by a few tenths of an eV or, in the widest, by over 2 eV, so levels may lie further from one edge or both than is given, and one just inside the true gap may be missed. The edges' error also passes into the formation energies of charged states, and of those with a shallow or localised carrier."]}, "run_times": {"this_property": ["Our DFT code, r²SCAN single point (14 atoms, 4×4×4 k-mesh): 7 s on 4 vCPUs (Intel Xeon Platinum 8488C).", "Our DFT code, HSE06 single point (14 atoms, 4×4×4 k-mesh): 12 s on 16 vCPUs (AMD EPYC).", "Our DFT code, r²SCAN single point with band energies (14 atoms, 5×5×5 k-mesh, bands at 4 k-points): 7 s on 4 vCPUs (AMD EPYC).", "Our DFT code, r²SCAN DFPT Γ-point phonons, permittivity and Born charges with their ground state (14 atoms, 4×4×4 k-mesh, further k-points of its own for the field's response): 27 s on 4 vCPUs (Intel Xeon 6975P-C).", "pydefect, finite-size charge corrections, 11 runs: 2 to 3 s each on 4 vCPUs, summing to 26 s.", "Its runs, timed or not, include those on the perfect crystal, and any on an element, but not those behind its hull of competing phases."]}}